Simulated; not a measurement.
{"formula": "NaTlCeS3", "space_group": "P2_1/m", "property": "relaxed structure and formation energy", "method": {"name": "r²SCAN+rVV10", "program": "our DFT code", "known_error": "On compounds with a large volume per atom in our tests, it missed measured formation enthalpies by 0.06 eV per atom and volumes by 1.7% on average. Its competing phases and elements may have used any of our builds. Put on one zero, their energies agreed within 0.13 meV per atom in nine of ten, but about one magnetic run in fifty ended in another state."}, "notes": ["A learned potential took the relaxation's first steps, and DFT finished it. No distortion of lower symmetry was looked for, except any that an order of spins or orbitals brings, so the crystal may be unstable against one.", "The values with spin–orbit coupling rest on a further run, with no atom moved. All the others leave it out. In our tests on six compounds, our DFT code and VASP differed by 0.01 eV per atom on average in the coupling's effect on the formation energy.", "The hull is built from a list of measured and predicted phases of these elements, in the same method. Most of those were relaxed by a learned potential and then loosely by DFT, which in a few left the potential's cell as it was.", "Without spin–orbit coupling, which lowers free atoms of Tl, Pb, Bi and Po, the cohesive energy is too high.", "A label such as S1 counts that element's sites, in the structure's order.", "The formation energy is relative to bcc Na, hcp Tl, fcc Ce and orthorhombic S₈.", "Our list of phases has no other structure of this formula, so none was compared.", "r²SCAN leaves the 4f electron of trivalent Ce at the Fermi level, which can make an insulator a metal. A partly filled 4f shell has several states in r²SCAN, and a calculation can end in one that is up to 0.1 eV per atom above the lowest.", "Without spin–orbit coupling, a narrow gap in r²SCAN+rVV10 of a compound of Sb, Te, Hg or Tl can be too wide as well as too narrow.", "With spin–orbit coupling a gap in r²SCAN+rVV10 is usually too narrow, so it needn't be nearer the real one than the gap without."], "caution": "Some of these results are doubtful; see the notes after them.", "structure": {"cell": {"a": 7.657, "b": 4.098, "c": 9.654, "beta": 93.34}, "sites": [["Na", "2e", 0.2319, 0.25, 0.4872], ["Tl", "2e", 0.9418, 0.25, 0.8377], ["Ce", "2e", 0.5775, 0.25, 0.189], ["S", "2e", 0.3119, 0.25, 0.979], ["S", "2e", 0.5697, 0.25, 0.6725], ["S", "2e", 0.8814, 0.25, 0.3317]], "relaxed_in": "r²SCAN+rVV10", "before_relaxation": {"source": "a calculated one from the Alexandria database", "space_group": "P2_1/m", "cell": {"a": 7.736, "b": 4.138, "c": 9.847, "beta": 93.47}, "sites": [["Na", "2e", 0.2364, 0.25, 0.49], ["Tl", "2e", 0.9444, 0.25, 0.8337], ["Ce", "2e", 0.5768, 0.25, 0.1862], ["S", "2e", 0.3135, 0.25, 0.9777], ["S", "2e", 0.5668, 0.25, 0.6772], ["S", "2e", 0.8769, 0.25, 0.3308]]}}, "values": {"formation_energy_eV_per_atom": -1.49, "energy_above_hull_meV_per_atom": 43, "cohesive_energy_eV_per_atom": 4.33, "band_gap_eV": 0.74, "gap_is_direct": true, "least_direct_gap_eV": 0.74, "density_g_per_cm3": 5.09, "volume_Å3_per_atom": 25.21, "magnetic_order": "none", "formation_energy_with_spin_orbit_eV_per_atom": -1.47, "band_gap_with_spin_orbit_eV": 0.62, "least_direct_gap_with_spin_orbit_eV": 0.65, "dimensions_of_bonding": 3, "is_polar": false, "nearest_neighbours_Å": {"Ce–S": 2.63, "Na–S": 2.86, "Tl–S": 2.99}, "neighbours": {"Na": "6 S at 2.86 to 3.06 Å [NaS₆ octahedron, angles 82 to 102°]", "Tl": "6 S at 2.99 to 3.39 Å [TlS₆ octahedron, uneven bonds, angles 74 to 108°]", "Ce": "6 S at 2.63 to 2.79 Å [CeS₆ octahedron, angles 79 to 97°]", "S1": "3 Ce (2 at 2.78 and 1 at 2.79 Å) and 3 Tl (1 at 3.07 and 2 at 3.39 Å)", "S2": "2 Ce at 2.73 Å (97° apart), 3 Na (2 at 3.03 and 1 at 3.06 Å) and 1 Tl at 3.18 Å", "S3": "1 Ce at 2.63 Å, 3 Na (2 at 2.86 and 1 at 3.00 Å) and 2 Tl at 2.99 Å"}, "shortest_distances_of_other_pairs_Å": {"Tl–Tl": 3.81, "Na–Tl": 3.91, "Na–Ce": 3.95}, "lowest_mixture_of_other_formulas": [{"formula": "Na2CeS3", "space_group": "C2/m", "share_of_atoms": 0.5, "formation_energy_eV_per_atom": -1.79, "structure_is_by_analogy": true}, {"formula": "Tl4CeS4", "space_group": "C2/m", "share_of_atoms": 0.36, "formation_energy_eV_per_atom": -1.008, "structure_is_from": "Alexandria"}, {"formula": "Ce3S5", "space_group": "Pnma", "share_of_atoms": 0.08, "formation_energy_eV_per_atom": -2.321, "structure_is_by_analogy": true}, {"formula": "TlCe2S6", "space_group": "Immm", "share_of_atoms": 0.06, "formation_energy_eV_per_atom": -1.504, "structure_is_by_analogy": true}], "energy_above_that_mixture_meV_per_atom": 43}, "notes_on_the_results": {"notes": ["Through its 6 S, Na shares edges with 6 Na, 3 Tl and 3 Ce, and corners with 3 Tl and 3 Ce. Through its 6 S, Tl shares edges with 3 Na, 4 Tl and 5 Ce, and corners with 3 Na and 3 Ce. Through its 6 S, Ce shares edges with 3 Na, 5 Tl and 4 Ce, and corners with 3 Na and 3 Tl.", "No moments survive from a start with parallel spins.", "The band gap is direct, at the zone-boundary point k = (0.5, 0, −0.5). The conduction bands are as low at the zone-boundary point k = (0, 0, 0.5), to within 0.01 eV. Here k is in the reciprocal axes of the conventional cell.", "Its Ce comes out tetravalent, with no moment, which is doubtful in a compound without N, O, F or Cl: in our tests Ce was trivalent in all 30 such compounds that had a gap and a measured structure, though most of their formulas ask for that. So the real crystal, if it exists, may have moments on Ce, and then a narrower gap or none, whatever the method's usual error."]}, "run_times": {"relaxation_and_ground_state": ["The learned potential PET-MAD, first guess at the structure, which DFT may not use (12 atoms): 11 s on 4 vCPUs (Intel Xeon).", "Our DFT code, r²SCAN+rVV10 single point, 2 runs (12 atoms): 6 s (40 k-points) and 11 s (36 k-points, spin-polarised) on 4 vCPUs (AMD EPYC).", "Our DFT code, r²SCAN+rVV10 single point (12 atoms, 192 k-points): 13 s on 16 vCPUs (Intel Xeon).", "Our DFT code, r²SCAN+rVV10 relaxation, 2 runs (12 atoms): 9 s (60 k-points, 8 steps) and 12 s (140 k-points, 2 steps) on 16 vCPUs.", "Our DFT code, r²SCAN+rVV10 single point with band energies, 3 runs (12 atoms, 84 k-points): from 8 s (bands at 30 k-points) to 11 s (bands at 31 k-points) on 16 vCPUs (Intel Xeon), summing to 30 s.", "Our DFT code, r²SCAN+rVV10+SOC single point with band energies, 2 runs (12 atoms, 40 k-points): 12 s (bands at 14 k-points) and 25 s (with a search for the band edges over many further k-points) on 16 vCPUs (Intel Xeon).", "Together these used 29 vCPU-minutes."]}}